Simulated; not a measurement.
{"material": "amorphous SiO₂/largely crystalline HfO₂ with an oxide layer of 75% Sc and 25% Nb", "family": "dipole layers between amorphous silica and largely crystalline hafnia", "design": {"dopant": "Sc", "codopant": "Nb", "share": 25}, "added_cations_1e14_per_cm2": {"Nb": 1.81, "Sc": 5.44}, "method": "Learned potentials made this structure. NEP89 quenched the two films, and PET-MAD relaxed them, and then, with every mass set to 25 u, melted the middle of the stack at 5000 K, held it at 3200 K for 4.5 ps, cooled it to 1400 K in 9 ps and then to 100 K, and relaxed it. r²SCAN at 500 eV (PAW, Γ point, dipole correction) then relaxed it for up to 12 steps, towards 0.12 eV/Å. Atoms tagged 0 stayed where the potentials put them, and those tagged 2 moved as one body. The undoped stacks' and crystalline oxides' values were calculated beforehand in the DFT code, with the same PAW files. A threshold shift is the vacuum step of a blank, which is the same stack with a layer of HfO₂, less this stack's.", "check_against_measurements": "This method missed its check: for six elements, differences between mean shifts were 0.32 V off, where 0.25 was allowed and predicting no change gives 0.44. That supports a large change's direction, and not its size. The other quantities are unchecked. No measured shift was compared for Nb. Measured with Sc alone, in other stacks: −0.05 V for a whole film of its oxide, with fixed charge taken out (Adachi et al., ECS Transactions 11(4), 157, 2007).", "limits": "There is no silicon channel, gate metal or fixed charge, and the layer was put at the interface by hand. The potentials have no explicit long-range electrostatics. PET-MAD's energies favour large dipoles more than r²SCAN's do, so it probably exaggerates differences between layers. The slab's free faces can set its gap. The melt's height is fixed by an assumed volume for each oxide, which the added thickness mostly repeats.", "note": "This is one small glass. Its step scatters from glass to glass by 0.6 to 1.2 V, depending on the layer, so only the mean of many is a prediction. A state's shares are as the DFT code divides it among the atoms, and another division would give other shares.", "zero_of_the_shifts": "The blank only adds HfO₂ to HfO₂, which should shift nothing, yet its vacuum step lies 0.26 ± 0.05 V from that of the stack with no layer, for an unknown cause. So the zero of these shifts is unsure by about that much, and those from the blank were mostly more negative than the measured ones. This layer's mean shift is negative from the blank and positive from the stack with no layer, so the calculation doesn't show which way it moves a threshold.", "threshold_shift_of_all_cells_V": {"mean": -0.209, "standard_error": 0.058, "cells": 128, "mean_from_the_stack_with_no_layer": 0.055}, "r2SCAN": {"vacuum_step_hafnia_less_silica_eV": -2.93, "slab_gap_eV": 2.632, "highest_filled_state_shares": {"Si": 0.03, "O": 0.95, "Hf": 0.0, "Sc": 0.01, "Nb": 0.0}, "lowest_empty_state_shares": {"Si": 0.01, "O": 0.33, "Hf": 0.07, "Sc": 0.02, "Nb": 0.57}, "threshold_shift_V": 1.325, "largest_force_left_eV_per_angstrom": 0.069, "dopants": {"Nb": {"effective_coordination_number": 4.29, "oxygen_bond_angstrom": 1.89, "share_of_its_oxygens_on_Si": 0.22, "share_of_its_oxygens_on_Hf": 0.67}, "Sc": {"effective_coordination_number": 4.64, "oxygen_bond_angstrom": 2.076, "share_of_its_oxygens_on_Si": 0.7, "share_of_its_oxygens_on_Hf": 0.3}}, "Si_O_Si_bridges": 39, "oxygens_on_one_Si": 18, "O_O_bonds": 0}, "structure_from_the_learned_potentials": {"cell_angstrom": [10.5, 10.5, 29.0], "elements": "Si Si O O Si O O Si O Si Si Si O O O O Si Si O O O O Si O O O O O Si O Si O O O O O Si O Si O Si O O O O O O O O O Si O Si Si Si Si O Si O O O O O Si Si O O O O O O Si O Hf O Hf O O O O O O O O O Hf O Hf Hf O O O O O O Hf Hf O Hf Hf O O O O O O Hf Hf O Hf Hf Hf O O Hf O Hf O O Hf O Hf O O Hf Hf O Hf O O O O O O Hf O O O O Hf O Hf O O O O Sc O Nb O Sc O O Sc Sc O O O O Sc O O O O Sc Nb", "tags": "0110000100011010001011010101101001010110101110000001011100011110110101012221211111212112122112121111211222211121222122222222121122211122112211111111111111111111111111", "positions_angstrom": [[4.136, 7.156, 6.318], [8.202, 0.753, 13.799], [4.839, 3.542, 11.268], [8.192, 3.64, 8.637], [0.783, 10.255, 5.97], [3.46, 0.611, 9.003], [5.888, 6.121, 8.537], [3.771, 6.646, 11.501], [10.328, 5.417, 7.915], [1.398, 2.364, 6.464], [1.23, 7.497, 5.89], [6.093, 7.758, 15.127], [8.438, 10.134, 12.684], [1.045, 3.868, 6.04], [3.35, 1.083, 11.689], [9.166, 0.664, 8.836], [3.33, 0.616, 7.395], [4.938, 7.411, 8.934], [4.784, 6.157, 12.616], [4.761, 0.127, 6.856], [5.917, 0.241, 16.544], [9.866, 7.427, 16.905], [5.347, 4.935, 7.515], [1.112, 0.769, 10.113], [4.253, 4.158, 8.424], [2.247, 6.033, 14.827], [7.31, 9.97, 7.072], [1.155, 6.529, 9.972], [8.947, 6.727, 10.608], [4.71, 5.647, 6.199], [8.695, 3.743, 10.173], [0.608, 2.029, 7.845], [0.932, 1.259, 5.335], [9.921, 2.688, 10.281], [3.703, 7.352, 7.877], [3.335, 5.422, 10.508], [5.804, 9.42, 7.14], [2.622, 2.904, 9.98], [9.212, 3.244, 14.911], [8.168, 1.87, 6.69], [10.459, 1.544, 9.276], [9.794, 10.191, 6.567], [6.576, 1.041, 13.918], [4.221, 1.002, 14.718], [2.375, 7.291, 12.075], [0.265, 6.257, 5.446], [1.03, 7.616, 7.519], [5.348, 8.243, 6.072], [2.071, 10.156, 6.989], [5.714, 8.797, 8.644], [7.937, 3.423, 7.063], [7.536, 3.686, 11.255], [8.584, 0.428, 7.314], [2.659, 1.287, 10.254], [3.828, 3.976, 10.022], [1.043, 6.489, 11.599], [6.418, 3.913, 6.886], [10.377, 4.962, 6.353], [2.784, 7.264, 5.462], [4.513, 7.638, 10.462], [10.054, 7.281, 11.801], [9.358, 5.207, 10.391], [5.594, 9.144, 14.471], [0.256, 6.779, 8.684], [5.611, 0.202, 14.983], [7.57, 6.967, 11.377], [2.973, 2.084, 6.766], [9.372, 7.497, 9.238], [0.846, 8.879, 5.119], [9.28, 4.81, 14.443], [8.918, 4.305, 6.108], [6.548, 3.914, 15.459], [3.55, 0.301, 23.817], [10.17, 7.298, 22.353], [6.036, 2.049, 22.053], [8.761, 5.382, 19.776], [6.034, 5.548, 22.06], [4.65, 7.262, 20.128], [0.638, 10.225, 16.247], [2.15, 3.885, 19.363], [2.524, 4.051, 16.596], [2.049, 7.111, 20.048], [0.784, 9.047, 22.061], [10.254, 5.253, 18.282], [0.782, 5.549, 22.066], [0.586, 7.201, 18.499], [0.998, 5.083, 12.371], [2.257, 2.049, 23.445], [5.889, 0.265, 18.56], [8.798, 3.797, 23.822], [8.759, 2.054, 21.857], [4.493, 2.038, 18.231], [9.952, 0.314, 20.187], [3.512, 2.056, 21.861], [7.397, 3.876, 19.786], [10.169, 3.799, 22.35], [3.178, 2.063, 19.729], [2.316, 6.475, 17.606], [0.779, 3.528, 17.762], [8.539, 2.118, 19.723], [6.034, 9.048, 22.058], [7.064, 7.941, 16.44], [9.878, 3.703, 20.299], [3.51, 9.047, 21.864], [3.548, 3.798, 23.819], [8.756, 5.548, 21.865], [2.256, 5.547, 23.45], [3.172, 9.006, 19.741], [7.021, 2.018, 18.28], [8.513, 9.291, 19.82], [2.256, 9.047, 23.448], [0.658, 0.332, 18.369], [8.798, 0.301, 23.812], [8.797, 7.298, 23.823], [7.505, 9.047, 23.446], [9.694, 7.37, 20.052], [10.173, 0.299, 22.344], [6.357, 3.797, 23.871], [3.507, 5.548, 21.863], [7.507, 2.049, 23.442], [3.547, 7.298, 23.818], [4.922, 0.299, 22.347], [6.359, 0.3, 23.871], [1.107, 3.797, 23.877], [3.363, 5.602, 19.765], [7.505, 5.547, 23.448], [4.41, 9.022, 18.196], [5.83, 3.662, 18.46], [1.11, 0.3, 23.871], [1.107, 7.3, 23.881], [6.357, 7.299, 23.874], [9.956, 2.081, 18.212], [4.596, 0.302, 20.195], [1.498, 8.976, 18.445], [4.919, 3.798, 22.346], [8.759, 9.045, 21.863], [4.642, 3.793, 20.174], [2.005, 1.78, 17.711], [0.785, 2.05, 22.058], [4.92, 7.296, 22.347], [9.33, 9.721, 18.007], [5.807, 7.365, 18.089], [7.083, 7.001, 14.087], [2.095, 0.381, 19.886], [4.655, 5.484, 18.124], [2.93, 3.133, 14.128], [1.364, 4.347, 14.104], [6.812, 8.917, 18.902], [9.612, 9.287, 16.081], [7.25, 6.297, 18.904], [3.501, 2.291, 16.115], [6.081, 3.932, 13.92], [7.39, 0.436, 20.104], [8.395, 8.192, 12.875], [4.275, 2.272, 12.908], [7.038, 5.227, 16.281], [5.23, 3.468, 16.334], [7.839, 2.926, 15.717], [0.152, 3.226, 15.725], [6.299, 4.925, 12.205], [4.83, 6.989, 15.892], [9.157, 2.091, 13.733], [9.466, 8.071, 14.566], [8.497, 0.057, 15.267], [8.571, 6.381, 15.568], [3.306, 5.772, 16.246]]}, "structure_after_r2SCAN": {"cell_angstrom": [10.5, 10.5, 29.0], "elements": "Si Si O O Si O O Si O Si Si Si O O O O Si Si O O O O Si O O O O O Si O Si O O O O O Si O Si O Si O O O O O O O O O Si O Si Si Si Si O Si O O O O O Si Si O O O O O O Si O Hf O Hf O O O O O O O O O Hf O Hf Hf O O O O O O Hf Hf O Hf Hf O O O O O O Hf Hf O Hf Hf Hf O O Hf O Hf O O Hf O Hf O O Hf Hf O Hf O O O O O O Hf O O O O Hf O Hf O O O O Sc O Nb O Sc O O Sc Sc O O O O Sc O O O O Sc Nb", "tags": "0110000100011010001011010101101001010110101110000001011100011110110101012221211111212112122112121111211222211121222122222222121122211122112211111111111111111111111111", "positions_angstrom": [[4.136, 7.156, 6.318], [8.056, 0.541, 13.621], [4.843, 3.532, 11.21], [8.192, 3.64, 8.637], [0.783, 10.255, 5.97], [3.46, 0.611, 9.003], [5.888, 6.121, 8.537], [3.704, 6.621, 11.501], [10.328, 5.417, 7.915], [1.398, 2.364, 6.464], [1.23, 7.497, 5.89], [5.931, 7.398, 14.845], [8.283, 9.961, 12.477], [1.045, 3.868, 6.04], [3.363, 1.059, 11.654], [9.166, 0.664, 8.836], [3.33, 0.616, 7.395], [4.938, 7.411, 8.934], [4.713, 6.139, 12.632], [4.761, 0.127, 6.856], [5.752, -0.127, 16.305], [9.777, 7.147, 16.702], [5.347, 4.935, 7.515], [1.106, 0.745, 10.113], [4.253, 4.158, 8.424], [2.014, 5.739, 14.841], [7.31, 9.97, 7.072], [1.15, 6.566, 9.976], [8.912, 6.657, 10.518], [4.71, 5.647, 6.199], [8.707, 3.712, 10.161], [0.608, 2.029, 7.845], [0.932, 1.259, 5.335], [9.925, 2.658, 10.289], [3.703, 7.352, 7.877], [3.274, 5.383, 10.533], [5.804, 9.42, 7.14], [2.596, 2.891, 9.971], [9.107, 2.969, 14.776], [8.168, 1.87, 6.69], [10.465, 1.527, 9.266], [9.794, 10.191, 6.567], [6.423, 0.815, 13.754], [4.07, 0.708, 14.511], [2.312, 7.264, 12.097], [0.265, 6.257, 5.446], [1.03, 7.616, 7.519], [5.348, 8.243, 6.072], [2.071, 10.156, 6.989], [5.714, 8.797, 8.644], [7.937, 3.423, 7.063], [7.562, 3.693, 11.264], [8.584, 0.428, 7.314], [2.646, 1.274, 10.235], [3.8, 3.964, 9.998], [0.978, 6.481, 11.587], [6.418, 3.913, 6.886], [10.377, 4.962, 6.353], [2.784, 7.264, 5.462], [4.473, 7.598, 10.462], [9.957, 7.225, 11.757], [9.4, 5.163, 10.352], [5.53, 8.832, 14.183], [0.256, 6.779, 8.684], [5.452, -0.113, 14.743], [7.488, 6.834, 11.22], [2.973, 2.084, 6.766], [9.346, 7.474, 9.194], [0.846, 8.879, 5.119], [9.232, 4.537, 14.334], [8.918, 4.305, 6.108], [6.441, 3.669, 15.3], [3.413, -0.084, 23.57], [10.033, 6.914, 22.106], [5.899, 1.664, 21.806], [8.655, 5.034, 19.524], [5.896, 5.164, 21.813], [4.529, 6.891, 19.901], [0.532, 9.914, 16.034], [2.023, 3.507, 19.203], [2.401, 3.661, 16.522], [1.927, 6.766, 19.866], [0.648, 8.662, 21.814], [10.123, 4.905, 18.018], [0.645, 5.165, 21.819], [0.521, 6.812, 18.258], [0.935, 5.052, 12.319], [2.12, 1.665, 23.198], [5.757, -0.116, 18.318], [8.661, 3.413, 23.575], [8.622, 1.67, 21.61], [4.348, 1.664, 17.97], [9.814, -0.093, 19.96], [3.375, 1.671, 21.614], [7.296, 3.536, 19.481], [10.032, 3.414, 22.103], [3.042, 1.674, 19.491], [2.301, 6.02, 17.534], [0.632, 3.152, 17.622], [8.4, 1.729, 19.477], [5.898, 8.663, 21.811], [6.914, 7.63, 16.158], [9.766, 3.322, 20.036], [3.373, 8.662, 21.617], [3.411, 3.414, 23.572], [8.619, 5.163, 21.618], [2.119, 5.163, 23.203], [3.05, 8.617, 19.499], [6.88, 1.626, 18.062], [8.373, 8.884, 19.572], [2.118, 8.662, 23.201], [0.54, -0.057, 18.17], [8.661, -0.083, 23.565], [8.66, 6.914, 23.576], [7.368, 8.662, 23.199], [9.631, 6.998, 19.826], [10.036, -0.086, 22.098], [6.22, 3.413, 23.624], [3.37, 5.163, 21.616], [7.37, 1.665, 23.195], [3.41, 6.913, 23.571], [4.786, -0.085, 22.1], [6.222, -0.084, 23.624], [0.97, 3.412, 23.63], [3.24, 5.25, 19.514], [7.368, 5.163, 23.201], [4.284, 8.622, 17.952], [5.69, 3.272, 18.236], [0.973, -0.085, 23.624], [0.97, 6.916, 23.634], [6.22, 6.914, 23.627], [9.818, 1.681, 17.996], [4.465, -0.07, 19.946], [1.406, 8.595, 18.179], [4.782, 3.414, 22.099], [8.622, 8.66, 21.616], [4.523, 3.394, 19.938], [1.868, 1.402, 17.555], [0.648, 1.666, 21.811], [4.782, 6.912, 22.1], [9.178, 9.391, 17.779], [5.72, 6.998, 17.812], [6.984, 6.618, 13.866], [1.962, -0.018, 19.69], [4.608, 5.119, 17.919], [2.927, 3.038, 14.067], [1.215, 4.093, 13.936], [6.687, 8.574, 18.614], [9.485, 9.023, 15.872], [7.2, 6.066, 18.73], [3.37, 1.939, 15.947], [5.987, 3.72, 13.765], [7.268, 0.04, 19.872], [8.202, 8.04, 12.735], [4.347, 2.221, 12.832], [6.925, 4.965, 16.149], [5.097, 3.195, 16.129], [7.724, 2.678, 15.578], [0.049, 2.875, 15.574], [6.279, 4.918, 12.147], [4.698, 6.613, 15.627], [9.008, 1.874, 13.559], [9.3, 7.804, 14.387], [8.378, -0.186, 15.065], [8.478, 6.122, 15.399], [3.23, 5.32, 16.069]]}, "run_times": ["melt and quench of 2 cells with the learned potential PET-MAD, 64 runs (166 atoms): 2,977 to 4,756 s each on 4 vCPUs (AMD EPYC, Intel Xeon).", "r²SCAN relaxation, 128 runs (166 atoms): 106 to 1,069 s each on 16 vCPUs (AMD EPYC, Intel Xeon).", "HSE06 single point, 4 runs (166 atoms): 467 to 502 s each on 16 vCPUs (AMD EPYC)."]}